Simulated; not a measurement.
{"formula": "TlSeS", "space_group": "C2", "property": "electric field gradients and quadrupole couplings", "method": {"name": "r²SCAN+rVV10", "program": "dft", "known_error": "In our tests on 74 crystals, 83 quadrupole couplings of various elements lay typically 10% from the measured ones, and within 25% four times in five, though small ones can be far off."}, "notes": ["The gradients are for atoms at rest. Vzz is the tensor's principal value of largest size. A coupling is the size of eQVzz/h, for the isotope's tabulated quadrupole moment Q (Stone, IAEA, INDC(NDS)-0833, 2021).", "Spin–orbit coupling is left out, which can move the gradients at and beside Tl. In our tests it moved some heavy elements' by next to nothing, and Bi's in Bi₂Se₃ by over half.", "We haven't compared a gradient at Tl with measurement, so the known error doesn't cover it.", "The remaining notes are on the crystal's structure and ground state.", "Without spin–orbit coupling, a narrow gap in r²SCAN+rVV10 of a compound of Sb, Te, Hg or Tl can be too wide as well as too narrow.", "With spin–orbit coupling a gap in r²SCAN+rVV10 is usually too narrow, so it needn't be nearer the real one than the gap without."], "caution": "Some of these results are doubtful; see the notes after them.", "values": {"sites": {"Tl": {"Vzz_1e21_V_per_m2": 6.39, "asymmetry": 0.9}, "Se": {"Vzz_1e21_V_per_m2": 60.3, "asymmetry": 0.1}, "S": {"Vzz_1e21_V_per_m2": -21.5, "asymmetry": 0.74, "Vzz_axis": "at 88° to its shortest bond (to S)", "isotope": "33S", "quadrupole_coupling_size_MHz": 36.0, "highest_NQR_line_MHz": 19.6}}}, "structure": {"cell": {"a": 9.474, "b": 7.716, "c": 5.224, "beta": 122.55}, "sites": [["Tl", "4c", 0.1347, 0, 0.3782], ["Se", "4c", 0.225, 0.2662, 0.9758], ["S", "4c", 0.0319, 0.4798, 0.8396]], "relaxed_in": "r²SCAN+rVV10", "starting_structure": "a calculated one from the Alexandria database"}, "ground_state": {"method": "r²SCAN+rVV10", "program": "dft", "energy_above_hull_meV_per_atom": 40, "magnetic_order": "none"}, "notes_on_the_results": {"notes": ["By Löwdin's projections, S's p orbital along the axis of Vzz holds 1.75 electrons, and the two across it 1.20 each on average. These counts move charge from anions to cations, so they compare only between sites with like neighbours, and to about 0.03 electron. In our tests such counts followed large changes of a gradient, but not always those of about 10%.", "Where the asymmetry is near 1, Vzz's sign and axis say little."]}, "run_times": {"this_property": ["r²SCAN+rVV10 single point with electric field gradients (6 atoms, 252 k-points): 14 s on 4 vCPUs (Intel Xeon).", "r²SCAN+rVV10 single point (6 atoms, 252 k-points): 20 s on 4 vCPUs (Intel Xeon).", "Together these used 2.3 vCPU-minutes."]}}